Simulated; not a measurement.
{"series": "recombinative desorption, as the site changes (reaction: H* + H* → H₂(g); crystal: Si; face: (001)-2×1 with rebonded SB steps; cover of the other sites: none; site's atoms: Ge and Ge)", "what_changes": "the site", "about": "These values are gathered from the members' own records, and the series may have further members that aren't given here. A pair of members is compared in the methods that have both. The methods disagree on it if two put it in opposite orders, each by more than any stated margin, and it's otherwise too close to tell if one is within that margin. Signs are counted likewise. A percentage is null where the mean size is within the margin. Agreement between methods doesn't show that they're right.", "quantities": [{"quantity": "the barrier from the lowest earlier minimum on the surface to the saddle, in eV", "methods_and_checks": ["Plane-wave PAW DFT on slabs in the DFT code, with no zero-point terms. A learned potential proposed the structures, r²SCAN+rVV10 converged them, and any other method is a single point on those. This sort of step missed our check against measurements. Against 6 measured barriers to the desorption of H₂ from Si, Ge and diamond, and of HCl and HBr from Ge, with zero-point terms added and the lowest of our mechanisms for each, r²SCAN+rVV10 was off by 0.33 eV on average (15% of their mean size), and too high in 4. On the same structures the error was 0.34 eV (15%) in HSE06-D3(BJ), 0.43 eV (19%) in rev-vdW-DF2, 0.49 eV (21%) in RPBE. Of 8 differences over 0.3 eV between those cases, r²SCAN+rVV10 had the right sign in 8, and was off by 0.63 eV (39%) on average. Most of the references rest on desorption peaks with an assumed prefactor, and are uncertain by about 15%. The largest misses, on diamond, are each for one mechanism. RPBE has no dispersion term, so can put a state that dispersion binds, as it does a large adsorbed molecule, far too high. The methods' agreement is therefore also counted without it."], "members": [{"member": "at the two atoms of the upper terrace's last dimer (Ge–H and Ge–H)", "note": "Its own record lists a doubt.", "r²SCAN+rVV10": 1.91, "HSE06-D3(BJ)": 1.96, "rev-vdW-DF2": 1.63, "RPBE": 1.66}, {"member": "at two neighbouring rebonded atoms at a step's foot (Ge–H and Ge–H)", "note": "Its own record lists a doubt.", "r²SCAN+rVV10": 1.54, "HSE06-D3(BJ)": 1.6, "rev-vdW-DF2": 1.3, "RPBE": 1.36}], "agreement": {"margin": 0.03, "all methods but RPBE": {"on_each_member's_sign": {"agree": 2, "disagree": 0}, "on_each_pair's_order": {"agree": 1, "disagree": 0}}, "all methods": {"on_each_member's_sign": {"agree": 2, "disagree": 0}, "on_each_pair's_order": {"agree": 1, "disagree": 0}}, "HSE06-D3(BJ) against r²SCAN+rVV10": {"on_each_member's_sign": {"agree": 2, "disagree": 0}, "on_each_pair's_order": {"agree": 1, "disagree": 0}, "mean_difference": 0.055, "mean_absolute_difference_as_percent_of_the_mean_size": 3.2, "mean_absolute_difference_in_changes_between_members_as_percent_of_their_mean_size": 2.7}, "rev-vdW-DF2 against r²SCAN+rVV10": {"on_each_member's_sign": {"agree": 2, "disagree": 0}, "on_each_pair's_order": {"agree": 1, "disagree": 0}, "mean_difference": -0.26, "mean_absolute_difference_as_percent_of_the_mean_size": 15.1, "mean_absolute_difference_in_changes_between_members_as_percent_of_their_mean_size": 10.8}, "RPBE against r²SCAN+rVV10": {"on_each_member's_sign": {"agree": 2, "disagree": 0}, "on_each_pair's_order": {"agree": 1, "disagree": 0}, "mean_difference": -0.215, "mean_absolute_difference_as_percent_of_the_mean_size": 12.5, "mean_absolute_difference_in_changes_between_members_as_percent_of_their_mean_size": 18.9}}}, {"quantity": "the largest rise on the whole way from the reactants to the products, any desorption included, in eV", "methods_and_checks": ["Plane-wave PAW DFT on slabs in the DFT code, with no zero-point terms. A learned potential proposed the structures, r²SCAN+rVV10 converged them, and any other method is a single point on those. This sort of step missed our check against measurements. Against 6 measured barriers to the desorption of H₂ from Si, Ge and diamond, and of HCl and HBr from Ge, with zero-point terms added and the lowest of our mechanisms for each, r²SCAN+rVV10 was off by 0.33 eV on average (15% of their mean size), and too high in 4. On the same structures the error was 0.34 eV (15%) in HSE06-D3(BJ), 0.43 eV (19%) in rev-vdW-DF2, 0.49 eV (21%) in RPBE. Of 8 differences over 0.3 eV between those cases, r²SCAN+rVV10 had the right sign in 8, and was off by 0.63 eV (39%) on average. Most of the references rest on desorption peaks with an assumed prefactor, and are uncertain by about 15%. The largest misses, on diamond, are each for one mechanism. RPBE has no dispersion term, so can put a state that dispersion binds, as it does a large adsorbed molecule, far too high. The methods' agreement is therefore also counted without it."], "members": [{"member": "at the two atoms of the upper terrace's last dimer (Ge–H and Ge–H)", "note": "Its own record lists a doubt.", "r²SCAN+rVV10": 1.91, "HSE06-D3(BJ)": 1.96, "rev-vdW-DF2": 1.63, "RPBE": 1.66}, {"member": "at two neighbouring rebonded atoms at a step's foot (Ge–H and Ge–H)", "note": "Its own record lists a doubt.", "r²SCAN+rVV10": 1.54, "HSE06-D3(BJ)": 1.6, "rev-vdW-DF2": 1.3, "RPBE": 1.36}], "agreement": {"margin": 0.03, "all methods but RPBE": {"on_each_member's_sign": {"agree": 2, "disagree": 0}, "on_each_pair's_order": {"agree": 1, "disagree": 0}}, "all methods": {"on_each_member's_sign": {"agree": 2, "disagree": 0}, "on_each_pair's_order": {"agree": 1, "disagree": 0}}, "HSE06-D3(BJ) against r²SCAN+rVV10": {"on_each_member's_sign": {"agree": 2, "disagree": 0}, "on_each_pair's_order": {"agree": 1, "disagree": 0}, "mean_difference": 0.055, "mean_absolute_difference_as_percent_of_the_mean_size": 3.2, "mean_absolute_difference_in_changes_between_members_as_percent_of_their_mean_size": 2.7}, "rev-vdW-DF2 against r²SCAN+rVV10": {"on_each_member's_sign": {"agree": 2, "disagree": 0}, "on_each_pair's_order": {"agree": 1, "disagree": 0}, "mean_difference": -0.26, "mean_absolute_difference_as_percent_of_the_mean_size": 15.1, "mean_absolute_difference_in_changes_between_members_as_percent_of_their_mean_size": 10.8}, "RPBE against r²SCAN+rVV10": {"on_each_member's_sign": {"agree": 2, "disagree": 0}, "on_each_pair's_order": {"agree": 1, "disagree": 0}, "mean_difference": -0.215, "mean_absolute_difference_as_percent_of_the_mean_size": 12.5, "mean_absolute_difference_in_changes_between_members_as_percent_of_their_mean_size": 18.9}}}, {"quantity": "the reaction energy, in eV", "methods_and_checks": ["Plane-wave PAW DFT on slabs in the DFT code, with no zero-point terms. A learned potential proposed the structures, r²SCAN+rVV10 converged them, and any other method is a single point on those. This sort of step missed our check against measurements. Against 6 measured barriers to the desorption of H₂ from Si, Ge and diamond, and of HCl and HBr from Ge, with zero-point terms added and the lowest of our mechanisms for each, r²SCAN+rVV10 was off by 0.33 eV on average (15% of their mean size), and too high in 4. On the same structures the error was 0.34 eV (15%) in HSE06-D3(BJ), 0.43 eV (19%) in rev-vdW-DF2, 0.49 eV (21%) in RPBE. Of 8 differences over 0.3 eV between those cases, r²SCAN+rVV10 had the right sign in 8, and was off by 0.63 eV (39%) on average. Most of the references rest on desorption peaks with an assumed prefactor, and are uncertain by about 15%. The largest misses, on diamond, are each for one mechanism. RPBE has no dispersion term, so can put a state that dispersion binds, as it does a large adsorbed molecule, far too high. The methods' agreement is therefore also counted without it."], "members": [{"member": "at the two atoms of the upper terrace's last dimer (Ge–H and Ge–H)", "note": "Its own record lists a doubt.", "r²SCAN+rVV10": 1.27, "HSE06-D3(BJ)": 1.26, "rev-vdW-DF2": 0.89, "RPBE": 0.76}, {"member": "at two neighbouring rebonded atoms at a step's foot (Ge–H and Ge–H)", "note": "Its own record lists a doubt.", "r²SCAN+rVV10": 1.46, "HSE06-D3(BJ)": 1.44, "rev-vdW-DF2": 1.08, "RPBE": 0.93}], "agreement": {"margin": 0.03, "all methods but RPBE": {"on_each_member's_sign": {"agree": 2, "disagree": 0}, "on_each_pair's_order": {"agree": 1, "disagree": 0}}, "all methods": {"on_each_member's_sign": {"agree": 2, "disagree": 0}, "on_each_pair's_order": {"agree": 1, "disagree": 0}}, "HSE06-D3(BJ) against r²SCAN+rVV10": {"on_each_member's_sign": {"agree": 2, "disagree": 0}, "on_each_pair's_order": {"agree": 1, "disagree": 0}, "mean_difference": -0.015, "mean_absolute_difference_as_percent_of_the_mean_size": 1.1, "mean_absolute_difference_in_changes_between_members_as_percent_of_their_mean_size": 5.3}, "rev-vdW-DF2 against r²SCAN+rVV10": {"on_each_member's_sign": {"agree": 2, "disagree": 0}, "on_each_pair's_order": {"agree": 1, "disagree": 0}, "mean_difference": -0.38, "mean_absolute_difference_as_percent_of_the_mean_size": 27.8, "mean_absolute_difference_in_changes_between_members_as_percent_of_their_mean_size": 0.0}, "RPBE against r²SCAN+rVV10": {"on_each_member's_sign": {"agree": 2, "disagree": 0}, "on_each_pair's_order": {"agree": 1, "disagree": 0}, "mean_difference": -0.52, "mean_absolute_difference_as_percent_of_the_mean_size": 38.1, "mean_absolute_difference_in_changes_between_members_as_percent_of_their_mean_size": 10.5}}}]}